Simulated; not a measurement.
{"formula": "CaScZn17", "space_group": "R3m", "property": "electric field gradients and quadrupole couplings", "method": {"name": "r²SCAN", "program": "dft", "known_error": "In our tests on 74 crystals, 83 quadrupole couplings of various elements lay typically 10% from the measured ones, and within 25% four times in five, though small ones can be far off."}, "notes": ["The gradients are for atoms at rest. Vzz is the tensor's principal value of largest size. A coupling is the size of eQVzz/h, for the isotope's tabulated quadrupole moment Q (Stone, IAEA, INDC(NDS)-0833, 2021). A site's number counts its element's sites in the structure's order."], "caution": "Some of these results are doubtful; see the notes after them.", "values": {"sites": {"Ca": {"Vzz_1e21_V_per_m2": 0.17, "asymmetry": 0.0, "isotope": "43Ca", "quadrupole_coupling_size_MHz": 0.171, "highest_NQR_line_MHz": 0.037}, "Sc": {"Vzz_1e21_V_per_m2": -0.13, "asymmetry": 0.0, "Vzz_axis": "along c (towards a neighbouring Zn)", "isotope": "45Sc", "quadrupole_coupling_size_MHz": 0.668, "highest_NQR_line_MHz": 0.143}, "Zn1": {"Vzz_1e21_V_per_m2": -2.81, "asymmetry": 0.0, "isotope": "67Zn", "quadrupole_coupling_size_MHz": 8.28, "highest_NQR_line_MHz": 2.48}, "Zn2": {"Vzz_1e21_V_per_m2": -1.94, "asymmetry": 0.0, "isotope": "67Zn", "quadrupole_coupling_size_MHz": 5.72, "highest_NQR_line_MHz": 1.72}, "Zn3": {"Vzz_1e21_V_per_m2": 1.56, "asymmetry": 0.75, "isotope": "67Zn", "quadrupole_coupling_size_MHz": 4.6, "highest_NQR_line_MHz": 1.27}, "Zn4": {"Vzz_1e21_V_per_m2": -1.21, "asymmetry": 0.17, "isotope": "67Zn", "quadrupole_coupling_size_MHz": 3.57, "highest_NQR_line_MHz": 1.07}, "Zn5": {"Vzz_1e21_V_per_m2": -1.54, "asymmetry": 0.3, "isotope": "67Zn", "quadrupole_coupling_size_MHz": 4.55, "highest_NQR_line_MHz": 1.34}, "Zn6": {"Vzz_1e21_V_per_m2": 2.87, "asymmetry": 0.93, "isotope": "67Zn", "quadrupole_coupling_size_MHz": 8.48, "highest_NQR_line_MHz": 2.27}}}, "structure": {"cell": {"a": 8.826, "c": 12.944}, "sites": [["Ca", "3a", 0, 0, 0.0008], ["Sc", "3a", 0, 0, 0.3302], ["Zn", "3a", 0, 0, 0.5602], ["Zn", "3a", 0, 0, 0.7603], ["Zn", "9b", 0.1654, 0.8346, 0.1495], ["Zn", "9b", 0.168, 0.832, 0.4975], ["Zn", "9b", 0.1741, 0.8259, 0.8442], ["Zn", "18c", 0.0358, 0.3668, 0.3304]], "relaxed_in": "r²SCAN", "starting_structure": "a calculated one from the Alexandria database"}, "ground_state": {"method": "r²SCAN", "program": "dft", "energy_above_hull_meV_per_atom": 19, "magnetic_order": "none"}, "notes_on_the_results": {"notes": ["At Ca, Zn1, Zn2, Zn3, Zn4, Zn5 and Zn6, a coarser mesh of k-points may change the gradient by up to a quarter, or by 0.04 × 10²¹ V/m² where it is small.", "Where the asymmetry is near 1, Vzz's sign and axis say little."]}, "run_times": {"this_property": ["r²SCAN single point with electric field gradients, 2 runs (19 atoms): 27 s (400 k-points) and 33 s (704 k-points) on 16 vCPUs (AMD EPYC)."]}}